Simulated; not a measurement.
{"material": "amorphous SiO₂/largely crystalline HfO₂ with an oxide layer of 75% V and 25% W", "family": "dipole layers between amorphous silica and largely crystalline hafnia", "design": {"dopant": "W", "codopant": "V", "share": 75}, "added_cations_1e14_per_cm2": {"V": 5.44, "W": 1.81}, "method": "Learned potentials made this structure. NEP89 quenched the two films, and PET-MAD relaxed them, and then, with every mass set to 25 u, melted the middle of the stack at 5000 K, held it at 3200 K for 4.5 ps, cooled it to 1400 K in 9 ps and then to 100 K, and relaxed it. r²SCAN at 500 eV (PAW, Γ point, dipole correction) then relaxed it for up to 12 steps, towards 0.12 eV/Å. Atoms tagged 0 stayed where the potentials put them, and those tagged 2 moved as one body. The undoped stacks' and crystalline oxides' values were calculated beforehand in the DFT code, with the same PAW files. A threshold shift is the vacuum step of a blank, which is the same stack with a layer of HfO₂, less this stack's.", "check_against_measurements": "This method missed its check: for six elements, differences between mean shifts were 0.32 V off, where 0.25 was allowed and predicting no change gives 0.44. That supports a large change's direction, and not its size. The other quantities are unchecked. No measured shift was compared for V. No measured shift was compared for W.", "limits": "There is no silicon channel, gate metal or fixed charge, and the layer was put at the interface by hand. The potentials have no explicit long-range electrostatics. PET-MAD's energies favour large dipoles more than r²SCAN's do, so it probably exaggerates differences between layers. The slab's free faces can set its gap. The melt's height is fixed by an assumed volume for each oxide, which the added thickness mostly repeats.", "note": "This is one small glass. Its step scatters from glass to glass by 0.6 to 1.2 V, depending on the layer, so only the mean of many is a prediction. A state's shares are as the DFT code divides it among the atoms, and another division would give other shares.", "zero_of_the_shifts": "The blank only adds HfO₂ to HfO₂, which should shift nothing, yet its vacuum step lies 0.26 ± 0.05 V from that of the stack with no layer, for an unknown cause. So the zero of these shifts is unsure by about that much, and those from the blank were mostly more negative than the measured ones. This layer's mean shift is negative from the blank and positive from the stack with no layer, so the calculation doesn't show which way it moves a threshold.", "threshold_shift_of_all_cells_V": {"mean": -0.19, "standard_error": 0.072, "cells": 119, "mean_from_the_stack_with_no_layer": 0.081}, "r2SCAN": {"vacuum_step_hafnia_less_silica_eV": -1.76, "slab_gap_eV": 2.51, "highest_filled_state_shares": {"Si": 0.04, "O": 0.96, "Hf": 0.0, "W": 0.0, "V": 0.0}, "lowest_empty_state_shares": {"Si": 0.01, "O": 0.24, "Hf": 0.02, "W": 0.0, "V": 0.73}, "threshold_shift_V": -0.093, "largest_force_left_eV_per_angstrom": 2.276, "dopants": {"V": {"effective_coordination_number": 3.82, "oxygen_bond_angstrom": 1.73, "share_of_its_oxygens_on_Si": 0.21, "share_of_its_oxygens_on_Hf": 0.58}, "W": {"effective_coordination_number": 4.65, "oxygen_bond_angstrom": 1.841, "share_of_its_oxygens_on_Si": 0.0, "share_of_its_oxygens_on_Hf": 0.8}}, "Si_O_Si_bridges": 45, "oxygens_on_one_Si": 6, "O_O_bonds": 0}, "structure_from_the_learned_potentials": {"cell_angstrom": [10.5, 10.5, 30.0], "elements": "Si Si Si O O O O O Si O O O O O O O O O Si O Si O O O Si O O O O O Si O Si O O Si Si O Si Si Si O O O Si O O O Si O O Si O Si Si O O O O O O O O Si O O O Si Si O Si Si Hf O O Hf Hf O Hf O O O O O O Hf O Hf O Hf Hf O O Hf Hf O O O O Hf O O Hf O O O O Hf Hf Hf O Hf O O O O O Hf O O O O O Hf O Hf Hf O Hf O O O Hf O Hf O O O O O Hf O O O O O W O O O O O O V O W O O O O O V O V O V O O O V O V O", "tags": "10100011001001011011010010101011010110001111011001101101000110010101100012212221222112122222121212221112112111221111212111212122111122222121112111111111111111111111111111111", "positions_angstrom": [[5.21, 9.332, 10.788], [5.356, 6.507, 5.839], [6.528, 2.568, 10.193], [4.18, 5.397, 5.678], [1.628, 4.806, 5.606], [1.114, 8.47, 7.773], [6.453, 3.872, 11.266], [6.947, 4.891, 13.617], [8.049, 5.33, 6.051], [6.78, 2.412, 8.504], [1.54, 7.87, 15.094], [6.089, 2.103, 5.987], [2.906, 4.525, 7.902], [4.914, 2.277, 10.348], [0.042, 10.028, 5.974], [10.402, 1.022, 10.417], [5.154, 6.053, 12.166], [6.75, 5.894, 5.246], [2.781, 5.624, 9.076], [5.469, 0.022, 9.715], [1.043, 8.726, 6.181], [5.365, 7.988, 9.817], [2.514, 9.02, 5.622], [9.442, 9.755, 8.307], [0.981, 1.682, 9.374], [4.476, 9.098, 7.525], [5.949, 9.262, 12.153], [7.927, 3.803, 6.559], [1.913, 9.407, 12.829], [8.487, 1.21, 6.756], [0.268, 3.619, 13.067], [3.548, 9.818, 10.856], [0.017, 8.71, 8.931], [0.288, 4.625, 11.819], [3.513, 2.834, 5.965], [4.204, 1.082, 9.487], [0.314, 4.623, 10.225], [0.571, 7.324, 5.52], [4.574, 1.642, 6.338], [4.758, 7.742, 8.359], [2.998, 4.488, 13.939], [0.92, 3.261, 9.657], [7.864, 1.813, 10.834], [6.155, 8.314, 16.789], [0.358, 5.767, 5.959], [2.529, 1.227, 9.549], [0.949, 9.033, 10.272], [5.62, 6.753, 7.422], [9.351, 6.058, 8.485], [1.312, 5.801, 9.745], [9.307, 4.906, 9.63], [4.083, 9.208, 5.944], [3.668, 5.171, 10.35], [3.616, 6.13, 11.668], [9.804, 0.37, 7.178], [9.593, 7.44, 9.269], [4.896, 7.964, 5.22], [0.142, 5.61, 7.58], [4.504, 1.344, 7.943], [8.934, 10.478, 12.434], [4.483, 3.9, 13.461], [0.369, 1.413, 7.883], [4.37, 0.25, 5.52], [5.732, 4.586, 12.549], [9.456, 5.36, 5.224], [2.889, 7.497, 11.3], [3.315, 7.041, 8.525], [2.244, 8.955, 11.261], [9.247, 1.301, 11.53], [8.207, 6.273, 7.371], [3.06, 4.377, 6.279], [7.349, 2.369, 6.968], [3.023, 7.615, 19.332], [9.848, 5.082, 24.724], [6.351, 7.888, 24.779], [7.893, 9.79, 20.665], [1.101, 9.04, 24.348], [9.85, 10.331, 24.725], [8.098, 3.789, 24.353], [9.753, 10.132, 17.683], [1.1, 7.57, 22.958], [1.098, 5.045, 22.766], [2.848, 5.082, 24.72], [5.784, 0.5, 17.071], [8.033, 10.087, 15.372], [2.85, 1.206, 23.25], [1.79, 6.013, 18.64], [8.101, 9.038, 24.353], [6.346, 2.639, 24.78], [6.348, 1.202, 23.255], [1.099, 3.79, 24.348], [8.097, 2.318, 22.966], [2.776, 6.239, 21.03], [2.85, 6.456, 23.25], [1.605, 6.38, 16.541], [4.608, 10.295, 22.767], [6.382, 0.922, 21.138], [2.85, 7.892, 24.775], [4.605, 5.046, 22.768], [4.6, 3.789, 24.35], [0.824, 3.116, 19.868], [9.823, 4.986, 18.877], [1.076, 5.135, 20.366], [8.1, 7.569, 22.964], [5.1, 4.015, 18.741], [2.9, 10.223, 15.68], [8.098, 5.042, 22.77], [7.457, 9.913, 17.23], [9.727, 1.686, 19.248], [6.417, 2.309, 19.6], [4.602, 7.57, 22.962], [9.847, 1.203, 23.253], [2.899, 8.949, 20.953], [9.84, 0.825, 21.098], [2.755, 1.051, 21.11], [6.253, 3.749, 20.925], [8.098, 10.293, 22.77], [3.894, 0.389, 17.341], [6.349, 5.08, 24.727], [9.741, 8.874, 20.466], [9.758, 2.637, 17.441], [9.759, 4.363, 14.116], [1.098, 10.295, 22.766], [8.065, 4.988, 20.645], [9.852, 7.891, 24.776], [4.588, 10.15, 20.655], [4.603, 9.04, 24.351], [1.097, 2.318, 22.959], [1.018, 9.871, 20.724], [7.802, 2.608, 14.739], [7.838, 0.655, 19.042], [9.872, 5.946, 21.125], [6.351, 6.453, 23.254], [4.6, 2.32, 22.96], [9.848, 6.454, 23.252], [6.35, 10.33, 24.729], [2.851, 10.332, 24.718], [7.015, 2.965, 17.666], [2.847, 2.642, 24.774], [4.684, 6.616, 19.21], [4.786, 5.204, 20.58], [3.096, 3.748, 20.368], [9.85, 2.641, 24.777], [6.477, 6.213, 21.189], [8.451, 3.038, 20.043], [9.132, 8.161, 13.846], [4.934, 7.152, 16.223], [2.812, 2.146, 17.817], [3.888, 9.491, 18.706], [9.994, 2.286, 12.604], [3.324, 7.46, 17.09], [0.227, 10.197, 14.743], [2.651, 5.618, 12.85], [8.12, 4.144, 14.652], [1.16, 8.614, 19.043], [2.521, 2.195, 19.608], [1.168, 0.785, 19.235], [1.744, 3.412, 13.752], [4.494, 1.396, 19.404], [8.218, 4.832, 16.355], [4.646, 7.554, 14.607], [6.373, 4.524, 17.69], [6.136, 8.96, 20.562], [9.64, 4.32, 17.332], [7.265, 5.443, 18.767], [1.748, 9.442, 14.57], [5.611, 5.449, 16.315], [10.298, 7.444, 17.198], [2.884, 5.229, 15.408], [9.093, 9.72, 14.026], [8.124, 8.535, 18.667], [9.929, 8.59, 18.388], [0.488, 4.728, 16.452]]}, "structure_after_r2SCAN": {"cell_angstrom": [10.5, 10.5, 30.0], "elements": "Si Si Si O O O O O Si O O O O O O O O O Si O Si O O O Si O O O O O Si O Si O O Si Si O Si Si Si O O O Si O O O Si O O Si O Si Si O O O O O O O O Si O O O Si Si O Si Si Hf O O Hf Hf O Hf O O O O O O Hf O Hf O Hf Hf O O Hf Hf O O O O Hf O O Hf O O O O Hf Hf Hf O Hf O O O O O Hf O O O O O Hf O Hf Hf O Hf O O O Hf O Hf O O O O O Hf O O O O O W O O O O O O V O W O O O O O V O V O V O O O V O V O", "tags": "10100011001001011011010010101011010110001111011001101101000110010101100012212221222112122222121212221112112111221111212111212122111122222121112111111111111111111111111111111", "positions_angstrom": [[5.106, 9.268, 10.945], [5.356, 6.507, 5.839], [6.507, 2.552, 10.138], [4.18, 5.397, 5.678], [1.628, 4.806, 5.606], [1.114, 8.47, 7.773], [6.491, 3.846, 11.201], [6.762, 4.782, 13.607], [8.049, 5.33, 6.051], [6.78, 2.412, 8.504], [0.622, 6.856, 14.704], [6.089, 2.103, 5.987], [2.906, 4.525, 7.902], [4.883, 2.335, 10.29], [0.042, 10.028, 5.974], [10.348, 0.917, 10.324], [5.033, 5.913, 12.15], [6.75, 5.894, 5.246], [2.757, 5.617, 9.059], [5.234, 0.007, 9.92], [1.043, 8.726, 6.181], [5.314, 8.017, 9.864], [2.514, 9.02, 5.622], [9.442, 9.755, 8.307], [0.967, 1.613, 9.374], [4.476, 9.098, 7.525], [5.953, 9.229, 12.281], [7.927, 3.803, 6.559], [1.469, 8.914, 12.826], [8.487, 1.21, 6.756], [0.108, 3.261, 12.917], [3.512, 9.568, 11.287], [0.017, 8.71, 8.931], [0.078, 4.352, 11.75], [3.513, 2.834, 5.965], [4.156, 1.131, 9.474], [0.272, 4.524, 10.172], [0.571, 7.324, 5.52], [4.574, 1.642, 6.338], [4.758, 7.742, 8.359], [2.845, 4.028, 13.67], [0.956, 3.188, 9.635], [7.772, 1.708, 10.749], [5.284, 7.146, 16.658], [0.358, 5.767, 5.959], [2.512, 1.115, 9.604], [1.0, 8.993, 10.237], [5.62, 6.753, 7.422], [9.351, 6.058, 8.485], [1.292, 5.718, 9.778], [9.288, 4.85, 9.563], [4.083, 9.208, 5.944], [3.682, 5.071, 10.262], [3.508, 5.928, 11.624], [9.804, 0.37, 7.178], [9.601, 7.431, 9.281], [4.896, 7.964, 5.22], [0.142, 5.61, 7.58], [4.504, 1.344, 7.943], [8.684, 10.086, 11.955], [4.385, 3.596, 13.209], [0.369, 1.413, 7.883], [4.37, 0.25, 5.52], [5.633, 4.443, 12.451], [9.456, 5.36, 5.224], [2.772, 7.281, 11.287], [3.315, 7.041, 8.525], [2.147, 8.741, 11.352], [9.109, 1.034, 11.38], [8.207, 6.273, 7.371], [3.06, 4.377, 6.279], [7.349, 2.369, 6.968], [2.27, 6.487, 18.982], [9.106, 3.858, 24.325], [5.609, 6.665, 24.38], [7.117, 8.616, 20.208], [0.359, 7.816, 23.949], [9.108, 9.108, 24.326], [7.356, 2.566, 23.954], [9.04, 9.046, 17.354], [0.358, 6.347, 22.559], [0.356, 3.822, 22.367], [2.106, 3.859, 24.32], [4.927, -0.652, 16.597], [7.127, 8.862, 14.87], [2.108, -0.017, 22.85], [0.994, 4.975, 18.338], [7.36, 7.816, 23.953], [5.604, 1.416, 24.381], [5.607, -0.02, 22.856], [0.357, 2.567, 23.948], [7.355, 1.095, 22.567], [2.089, 5.084, 20.662], [2.108, 5.233, 22.85], [0.805, 5.469, 16.195], [3.866, 9.072, 22.368], [5.649, -0.256, 20.716], [2.108, 6.669, 24.376], [3.863, 3.823, 22.369], [3.858, 2.566, 23.951], [0.083, 1.931, 19.541], [9.166, 3.738, 18.565], [0.365, 3.968, 20.013], [7.358, 6.346, 22.564], [4.395, 2.846, 18.32], [1.674, 9.274, 15.628], [7.357, 3.819, 22.37], [6.576, 8.765, 16.711], [8.965, 0.46, 18.796], [5.674, 1.142, 19.139], [3.86, 6.347, 22.562], [9.105, -0.02, 22.853], [2.143, 7.798, 20.605], [9.093, -0.364, 20.669], [2.036, -0.111, 20.725], [5.509, 2.556, 20.504], [7.357, 9.07, 22.371], [3.05, -0.718, 17.019], [5.607, 3.857, 24.328], [8.991, 7.693, 20.056], [9.165, 1.413, 17.016], [9.648, 4.018, 14.026], [0.356, 9.072, 22.366], [7.334, 3.755, 20.254], [9.111, 6.668, 24.376], [3.851, 8.993, 20.262], [3.861, 7.816, 23.951], [0.355, 1.095, 22.559], [0.28, 8.716, 20.313], [7.518, 2.204, 13.905], [7.029, -0.5, 18.571], [9.13, 4.757, 20.752], [5.609, 5.23, 22.854], [3.858, 1.097, 22.561], [9.107, 5.231, 22.852], [5.608, 9.106, 24.329], [2.109, 9.109, 24.319], [6.333, 1.855, 17.187], [2.106, 1.419, 24.374], [3.896, 5.407, 18.689], [4.062, 4.045, 20.137], [2.333, 2.639, 19.989], [9.108, 1.418, 24.378], [5.735, 5.015, 20.783], [7.693, 1.82, 19.598], [8.191, 7.433, 12.633], [4.084, 5.992, 15.987], [2.076, 1.112, 17.479], [3.153, 8.372, 18.387], [9.832, 1.911, 12.559], [2.457, 6.547, 16.788], [-0.934, 9.04, 14.197], [2.502, 5.234, 12.674], [7.918, 3.682, 14.301], [0.414, 7.505, 18.651], [1.775, 1.067, 19.25], [0.47, -0.356, 18.83], [1.62, 2.959, 13.448], [3.744, 0.251, 19.013], [7.836, 3.777, 16.115], [3.979, 6.659, 14.458], [5.683, 3.403, 17.3], [5.376, 7.766, 20.202], [9.198, 3.104, 17.008], [6.585, 4.283, 18.407], [0.65, 8.54, 14.372], [5.104, 4.411, 15.952], [9.488, 6.3, 16.848], [2.617, 4.588, 15.206], [7.769, 8.891, 13.112], [7.362, 7.445, 18.281], [9.142, 7.494, 18.033], [0.173, 3.526, 16.321]]}, "run_times": ["melt and quench of 2 cells with the learned potential PET-MAD, 64 runs (173 atoms): 3,516 to 6,441 s each on 4 vCPUs (AMD EPYC).", "r²SCAN relaxation, 128 runs (173 atoms): 107 to 1,546 s each on 16 vCPUs (AMD EPYC, Intel Xeon).", "HSE06 single point, 4 runs (173 atoms): 647 to 3,188 s each on 16 vCPUs (AMD EPYC, Intel Xeon)."]}